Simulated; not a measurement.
{"fragment": "SiH2CH3", "formula": "SiCH5", "covered_by": "CH3*, 8 in the cell, or 6.5 a nm²", "face": "tetragonal MoSi₂(112)", "about": "Part of a network of reactions for the thermal atomic layer deposition of MoSi2 on itself. The slab was cut from the crystal at rev-vdW-DF2's lattice (a = 3.215, c = 7.867 Å), and is 8.3 Å thick, with its lowest 57% of atoms held and Si outermost. In rev-vdW-DF2 it had the lowest surface energy of 19 endings of 9 low-index faces that aren't polar, each in its smallest cell, at chemical potentials midway between those of the film's equilibria with its two neighbouring solids. In rev-vdW-DF2's tests of this slab with Cl, CO and an adatom, a finer k-mesh than the energies' moved an energy of adsorption by up to 0.02 eV (1.8%), a wider cell (where the site was the same) by 0.03 eV (2.3%), and more held layers by 0.09 eV (7.4%), where the percentages are of those energies' mean size. Its outer atoms shift off their symmetric places, in patterns that lie within 0.02 eV a cell of one another. The film is taken to be this form of the crystal, though it may grow in another, or be amorphous.", "method": "Plane-wave PAW DFT in our DFT code. rev-vdW-DF2 made the structures and vibrations, from starts that learned potentials proposed, and r²SCAN+rVV10, optB88-vdW and RPBE are single points on those structures. optB88-vdW is close kin to rev-vdW-DF2, so their agreement shows little. RPBE has no dispersion, so it binds large fragments too weakly, to the slab and to each other. A star marks what is adsorbed. Energies are electronic, with no zero-point energy unless they say so. PET-MAD ran with D3 dispersion. The slab is Mo24Si60, with its lowest 48 atoms held, in a cell of 1.24 nm² by 25 Å, with a dipole correction. Its k-mesh is 2×2 shifted for structures and 3×3 for energies, which are extrapolated from a Gaussian smearing of 0.2 eV. Each energy had a search for lower electronic states. rev-vdW-DF2's also tested for a magnet, and the other methods have spin only where it found one. In a bond or a structure the slab's atoms are marked (s) and the layer's (l), and z is from the slab's highest atom under the layer alone. Atoms count as bonded within 1.22 times the sum of their covalent radii plus 0.1 Å, and hollows of different stacking aren't told apart. Wavenumbers are with the slab held still, so by the reduced mass the stretch of a bond to one of its atoms is too low, by up to about half where that atom is much the lighter. The layer is held still too, so the stretch of a heavy atom's bond to one of its light atoms can be several times too low. The layer's copies are spectators, and whatever the equation names is added to them. Every structure has that same count, which stay whole on the slab but are arranged anew, and its energy is taken against the layer alone, as its own search arranged it, which needn't be the lowest way. What is added can squeeze the spectators into the rest of a small cell, which can cost more than on a wide face at this coverage. Only a metal atom that is added, bare or in a complex, may bond to spectators, and not if one of its ligands is their like. Any other bond to one counts as another species, and so as another step. Whether such a layer would form, or last at a process's temperature, isn't tested here.", "the_layer_alone_in_rev-vdW-DF2": {"copies_by_their_bonds": {"C to 1 Si": 7, "C to 1 Mo and 1 Si; H to 1 Mo": 1}, "it_rebuilds_the_face": "It moves atoms of the slab by up to about 1.2 Å."}, "known_errors": ["Against 9 binding energies of H, O and small molecules on Ru, Rh and Ir, derived from measurements, the mean absolute error was 0.33 eV (29% of the mean size) in rev-vdW-DF2, 0.49 (43%) in r²SCAN+rVV10, 0.33 (29%) in optB88-vdW and 0.29 (25%) in RPBE. In rev-vdW-DF2, all of them were too strong. RPBE's error is mostly that of NH₃ and two alkanes, which it binds too weakly or not at all. In rev-vdW-DF2, 7 differences between them of over 0.2 eV (0.61 on average) were 25% off, and 100% had the right sign. So rev-vdW-DF2 missed our pass mark (0.2 eV and 25%, with differences under 50% off and 85% right in sign). Trends between faces are barely tested. No measured case had a halogen, a precursor or a large ligand, or was on Mo or a compound.", "That check is of clean faces. Among spectators only two values were checked, water's binding among O on Ru and CO's barrier to burning among O on Rh (with 0.44 of a layer, against the measured 0.5), and the mean absolute error was 0.18 eV (20% of the mean size) in rev-vdW-DF2, 0.33 (37%) in r²SCAN+rVV10, 0.18 (21%) in optB88-vdW and 0.27 (30%) in RPBE. These are too few for a pass.", "A lower arrangement may exist. A fragment that is no step's reactant has seldom had such a start.", "Of 161 random states and tops on covered faces, a search twice as long from another seed found one lower by over 0.1 eV for 29 (18%), by 1.12 eV at most, and only a higher one for 25. It found one for 1 of the 2 that had none.", "In 14 random cases with no spin in the narrower cells, VASP's r²SCAN+rVV10 gave the saddles' heights over their two ends within 0.008 eV of this program's on average (1.0% of their mean size), and 0.04 eV at worst."], "search": "The learned potential PET-MAD relaxed 124 starts, and then 96 changes to the lowest. Some were set aside, as one of the slab's atoms left its site (10 starts); a spectator rose out of contact with the slab (8 starts); it broke up (2 starts); a spectator broke up (1 start). Another learned potential relaxed the lowest again. DFT relaxed 5 of the proposed structures.", "reaction": "CH4(g) + SiH4(g) → SiH2CH3* + 1.5 H2(g)", "its_energy_eV": {"covered": {"rev-vdW-DF2": -0.01, "r²SCAN+rVV10": -0.06, "optB88-vdW": 0.03, "RPBE": 1.3, "range": "1.36 eV, 389% of their mean size (0.09 eV without RPBE)", "signs": "differ, but only by RPBE's"}, "clean": {"rev-vdW-DF2": -0.62, "r²SCAN+rVV10": -0.67, "optB88-vdW": -0.66, "RPBE": -0.16}}, "rise_from_the_clean_face_eV": {"rev-vdW-DF2": 0.61, "r²SCAN+rVV10": 0.61, "optB88-vdW": 0.69, "RPBE": 1.46, "range": "0.85 eV, 101% of their mean size (0.08 eV without RPBE)", "signs": "agree"}, "in_rev-vdW-DF2": {"bonded": "Si to 1 Mo and 3 Si; H to 1 Si", "bonded_on_the_clean_face": "Si to 1 Si", "bonds_to_the_slab_Å": {"Si5–Mo(s)": [2.54], "Si5–Si(s)": [2.74, 2.88, 2.91], "H7–Si(s)": [1.71]}, "own_bonds_Å": {"C1–H2": 1.1, "C1–H3": 1.1, "C1–H4": 1.1, "C1–Si5": 1.91, "Si5–H6": 1.51, "Si5–H7": 1.63}, "bader_charge_e": -0.34, "bader_charges_e": {"C1": -0.68, "H2": 0.01, "H3": 0.01, "H4": 0.0, "Si5": 1.68, "H6": -0.65, "H7": -0.7}, "work_function_eV": {"the_layer_alone": 4.03, "with_it": 4.07}, "wavenumbers_cm-1": "132 158 178 204 219 276 567 646 718 723 862 930 1176 1216 1400 1405 1517 2023 2944 3013 3043", "to_the_nearest_spectators_Å": ["H7–H(l) 2.09", "H4–H(l) 2.12", "H4–H(l) 2.27"], "structure_Å": "C1 0.00 0.00 2.14; H2 0.50 0.79 2.73; H3 -0.32 -0.79 2.84; H4 -0.89 0.44 1.67; Si5 1.23 -0.75 0.89; H6 1.99 -1.65 1.84; H7 2.35 0.43 0.93; Mo(s) 0.92 -1.44 -1.53; Si(s) 0.17 0.97 -0.96; Si(s) 3.26 -2.00 -0.78; Si(s) 3.88 0.16 0.20; H(l) 2.26 2.38 1.69; H(l) -2.88 -0.16 2.09; H(l) -1.59 2.58 1.94"}, "notes_on_the_results": {"doubts": ["SiH2CH3*, with the layer, moves an atom of the slab by about 1.19 Å, so it doesn't simply lie on the face as that was cut."]}, "run_times": ["a search for a fragment's layers with the learned potential PET-MAD (156 atoms): 6,639 s on 16 vCPUs (AMD EPYC).", "anneals by molecular dynamics, and relaxations with a learned potential, and not DFT (116 atoms): 93 s on one shared H100.", "relaxations with a learned potential, and not DFT, 2 runs (116 to 123 atoms): 1 s each on one shared H100.", "rev-vdW-DF2 relaxation of a slab in our DFT code, 10 runs (116 to 123 atoms): 117 to 291 s each on 16 vCPUs (AMD EPYC, Intel Xeon).", "rev-vdW-DF2 single point on a slab in our DFT code, with a search for lower electronic states, 3 runs (116 to 123 atoms): 53 to 390 s each on 16 vCPUs (AMD EPYC, Intel Xeon).", "a search for a fragment's poses with the learned potential PET-MAD (91 atoms): 334 s on 16 vCPUs (AMD EPYC).", "a search for a fragment's poses among spectators with the learned potential PET-MAD (123 atoms): 1,030 s on 16 vCPUs (Intel Xeon).", "r²SCAN+rVV10 single point on a slab in our DFT code, with a search for lower electronic states, 2 runs (116 to 123 atoms): 134 to 146 s each on 16 vCPUs (AMD EPYC).", "optB88-vdW single point on a slab in our DFT code, with a search for lower electronic states, 2 runs (116 to 123 atoms): 61 to 69 s each on 16 vCPUs (AMD EPYC, Intel Xeon).", "RPBE single point on a slab in our DFT code, with a search for lower electronic states, 2 runs (116 to 123 atoms): 34 to 39 s each on 16 vCPUs (AMD EPYC).", "rev-vdW-DF2 force constants of an adsorbate by finite differences in our DFT code, 2 runs (123 atoms): 201 to 754 s each on 16 vCPUs (Intel Xeon)."]}